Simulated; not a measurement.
{"formula": "Sc4Co3Zn", "space_group": "P4/mmm", "property": "magnetic ground state among collinear orders", "method": {"name": "r²SCAN", "program": "dft", "known_error": "On metals of V to Ni other than oxides and halides in our tests, it told rightly whether a magnet has a net moment or is an antiferromagnet in 82 of 96, made strong magnets' net moments 14% too large on average, and gave moments to 13 of 22 that have no magnetic order. Its competing phases and elements may have used any of our builds. Put on one zero, their energies agreed within 0.13 meV per atom in nine of ten, but about one magnetic run in fifty ended in another state."}, "notes": ["The moments are spins alone, and a site's is that within a sphere whose radius is about 0.4 of its atom's shortest bond.", "A label such as Co1 counts that element's sites, in the structure's order.", "The polarisation is averaged over about 0.1 eV.", "Moments that are too large can reverse the polarisation's sign, as they do in iron.", "r²SCAN puts the magnetic metals Cr, Fe and Co too low in energy beside many of their compounds, so one that has been made can seem unstable, most of all where that element is among its competing phases.", "In our tests r²SCAN made most magnetic metals' net moments too large, a few by over half. A weak moment can be several times too large, and even a large one may not be real."], "caution": "Some of these results are doubtful; see the notes after them.", "structure": {"cell": {"a": 4.511, "c": 6.461}, "sites": [["Sc", "4i", 0, 0.5, 0.2386], ["Co", "1a", 0, 0, 0], ["Co", "1b", 0, 0, 0.5], ["Co", "1c", 0.5, 0.5, 0], ["Zn", "1d", 0.5, 0.5, 0.5]], "relaxed_in": "r²SCAN", "starting_structure": "a calculated one from the Alexandria database"}, "values": {"magnetic_order": "ferromagnetic", "kind_of_order_is_decided_in_this_method": true, "net_moment_μB_per_formula_unit": 1.58, "magnetisation_T": 0.14, "site_moments_μB": {"Sc": -0.28, "Co1": 1.33, "Co2": 1.48, "Co3": 1.28, "Zn": -0.07}, "spin_polarisation_at_fermi_level_percent": 14, "list_of_orders": [{"order": "parallel spins", "energy_meV_per_magnetic_atom": 0}, {"order": "spins opposed in none of the Co1–Co3 pairs at 3.19 Å, half of the Co1–Co2 pairs at 3.23 Å and none of the Co1–Co1 pairs at 4.52 Å", "energy_meV_per_magnetic_atom": 45}, {"order": "spins opposed in half of the Co1–Co3 pairs at 3.19 Å, none of the Co1–Co2 pairs at 3.23 Å and all of the Co1–Co1 pairs at 4.52 Å", "energy_meV_per_magnetic_atom": 49}, {"order": "spins opposed in all of the Co1–Co3 pairs at 3.19 Å, none of the Co1–Co2 pairs at 3.23 Å and none of the Co1–Co1 pairs at 4.52 Å", "energy_meV_per_magnetic_atom": 101}]}, "ground_state": {"method": "r²SCAN", "program": "dft", "energy_above_hull_meV_per_atom": 24}, "notes_on_the_results": {"notes": ["By their coarse meshes of k-points, the list's energies can be several meV off.", "Another structure of this formula, one built by analogy with a form of Sc₄Co₃Cu, in space group P4/mmm too but with its atoms arranged differently, lies 23 meV per atom below the crystal.", "The opposed moments on Sc are too small to count in the order's name, and over 0.5 μB they would make it ferrimagnetic.", "This is the lowest state found from 13 collinear starts. The list's distances and energies, per Co, are from rougher runs with fewer k-points, on the structure relaxed from parallel spins. With the two compared states relaxed and with the full k-points, the best other state lies 45 meV per Co higher. The list leaves out further states, from +62 up."]}}